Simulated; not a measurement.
{"formula": "AgHg2BSe4", "space_group": "I-4", "property": "surface energy and band edges", "of": {"face": "(1 0 3)", "terminations": ["Se, with B at 0.37 Å, Se at 0.77 Å and Hg at 1.16 Å beneath it as cut", "Ag, with HgSe at 0.75 Å beneath it as cut"]}, "method": {"name": "r²SCAN+rVV10 on a slab", "program": "dft"}, "notes": ["The cut breaks 5.0 Hg–Se (2.66 to 2.71 Å), 3.3 Ag–Se (2.60 Å) and 1.7 B–Se (2.07 Å) bonds per nm², for the two new faces together.", "The slab's two sides differ, so its energy and stress are their means, and any pair of numbers is in the order of the terminations.", "The slab is bare and stoichiometric. A learned potential (PET-OMat) chose its cut.", "The values leave out spin–orbit coupling.", "The remaining notes are on the crystal's structure and ground state.", "r²SCAN+rVV10 puts Cu's and Ag's filled d levels too high, so such a compound's gap is typically 0.6 to 1.1 eV too narrow, and can close.", "With spin–orbit coupling a gap in r²SCAN+rVV10 is usually too narrow, so it needn't be nearer the real one than the gap without."], "caution": "Some of these results are doubtful; see the notes after them.", "values": {"mean_surface_energy_J_per_m2": null, "ionisation_energy_eV": null, "electron_affinity_eV": null}, "structure": {"cell": {"a": 5.777, "c": 11.376}, "sites": [["Ag", "2a", 0, 0, 0], ["Hg", "2b", 0, 0, 0.5], ["Hg", "2c", 0, 0.5, 0.25], ["B", "2d", 0, 0.5, 0.75], ["Se", "8g", 0.1994, 0.2916, 0.8583]], "relaxed_in": "r²SCAN+rVV10", "starting_structure": "a calculated one from the Alexandria database", "slab": {"atoms": 48, "thickness_A": 19.0, "surface_cell": {"a": 5.78, "b": 10.76, "gamma": 105.6}}}, "ground_state": {"method": "r²SCAN+rVV10", "program": "dft", "energy_above_hull_meV_per_atom": 49, "magnetic_order": "none"}, "notes_on_the_results": {"notes": ["As cut, the slab seems to have an electric field inside, from a polar cut or from charge that passes between its sides, and it wasn't relaxed. Another termination of this face needn't have one. Such a field tilts a slab's levels, and makes its energy depend on its thickness. So its figures are unreliable, and none is given as a value."], "on_the_method": {"known_error": "None applies, since it gives no value."}}, "run_times": {"this_property": ["The learned potential PET-OMat, first guess at the structure, which DFT may not use (8 atoms): 9 s on 4 vCPUs (AMD EPYC).", "The learned potential PET-OMat, screening and relaxations of candidate slabs, 4 runs (at most 128 atoms): from 1.7 min (1 face) to 8.9 min (13 faces) on 16 vCPUs (AMD EPYC), summing to 14 min.", "r²SCAN+rVV10 single point, 19 runs: from 20 s (48 atoms, 3 k-points, cell with vacuum) to 13 min (144 atoms, 20 k-points, cell with vacuum) on 16 vCPUs (AMD EPYC), summing to 45 min.", "r²SCAN+rVV10 single point, 9 runs: from 19 s (8 atoms, 144 k-points) to 2.8 min (48 atoms, 10 k-points, cell with vacuum) on 4 vCPUs, summing to 9.7 min.", "r²SCAN+rVV10 relaxation in a fixed cell, 2 runs (48 atoms, cell with vacuum): 7 s (8 k-points, 7 steps) and 7 s (6 k-points, 10 steps) on one H100 GPU.", "r²SCAN+rVV10 relaxation in a fixed cell, 2 runs (cell with vacuum): 3.2 min (80 atoms, 6 k-points, 10 steps) and 3.4 min (72 atoms, 8 k-points, 9 steps) on 16 vCPUs (AMD EPYC).", "r²SCAN+rVV10 single point with band energies, 2 runs (cell with vacuum): 3.8 min (80 atoms, 12 k-points, bands at 14 k-points) and 4.0 min (72 atoms, 10 k-points, bands at 22 k-points) on 16 vCPUs (AMD EPYC).", "r²SCAN+rVV10 single point with band energies, 2 runs (8 atoms, bands at 1 k-point): 10 s (75 k-points) and 10 s (5×5×5 k-mesh) on 4 vCPUs (AMD EPYC).", "HSE06 single point with band energies, 2 runs (8 atoms, 75 k-points): 31 s (bands at 2 k-points) and 33 s (bands at 3 k-points) on 16 vCPUs (AMD EPYC).", "HSE06 single point (8 atoms, 75 k-points): 37 s on 16 vCPUs (AMD EPYC).", "HSE06 single point (48 atoms, 3 k-points, cell with vacuum): 2.6 min on 16 vCPUs (AMD EPYC).", "Together these used 21 vCPU-hours and 14 s of an H100.", "These runs were for 7 cuts of its faces together."]}}